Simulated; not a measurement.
{"formula": "C5H11N3S", "space_group": "P2_1/c", "property": "relaxed structure and formation energy", "method": {"name": "r²SCAN+rVV10", "program": "dft", "known_error": "On molecular and organic crystals with hydrogen in our tests, none with a Hubbard U, it put 14 formation energies 0.1 eV per atom below their measured enthalpies, and made volumes 5% too small, on average. Its competing phases and elements may have used any of our builds. Put on one zero, their energies agreed within 0.13 meV per atom in nine of ten, but about one magnetic run in fifty ended in another state."}, "notes": ["The hull is built from a list of measured and predicted phases of these elements, in the same method. Most of those were relaxed by a learned potential and then loosely by DFT, which in a few left the potential's cell as it was.", "The formation energy leaves out zero-point energy, which matters with so much hydrogen, and in our tests those of compounds rich in N–H bonds lay 0.06 to 0.19 eV per atom below their measured enthalpies.", "The cohesive energy is relative to free atoms, and not to free molecules.", "An organic compound can lie far above the hull and still keep, since its bonds change only over high barriers.", "The groups are judged by their atoms' distances, and leave out bonds to metals.", "A label such as C1 counts that element's sites, in the structure's order.", "The formation energy is relative to graphite, H₂ molecules, N₂ molecules and orthorhombic S₈.", "Our list of phases has no other structure of this formula, so none was compared.", "In a crystal of molecules, the gap in r²SCAN+rVV10 was typically 35 to 45% narrower than by G₀W₀ in our tests."], "structure": {"cell": {"a": 6.548, "b": 8.913, "c": 13.075, "beta": 115.87}, "sites": [["C", "4e", 0.1098, 0.1545, 0.1328], ["C", "4e", 0.168, 0.0478, 0.3888], ["C", "4e", 0.1674, 0.5314, 0.7851], ["C", "4e", 0.1985, 0.502, 0.3962], ["C", "4e", 0.2731, 0.6256, 0.4869], ["H", "4e", 0.0467, 0.7149, 0.0156], ["H", "4e", 0.0947, 0.644, 0.7767], ["H", "4e", 0.1412, 0.0207, 0.6218], ["H", "4e", 0.1548, 0.6328, 0.1906], ["H", "4e", 0.1939, 0.1083, 0.9323], ["H", "4e", 0.257, 0.1548, 0.3994], ["H", "4e", 0.2652, -0.0187, 0.4651], ["H", "4e", 0.305, 0.4953, 0.3515], ["H", "4e", 0.3581, 0.581, 0.5731], ["H", "4e", 0.3411, 0.5414, 0.7946], ["H", "4e", 0.386, 0.7067, 0.4742], ["N", "4e", 0.032, 0.0489, 0.1812], ["N", "4e", 0.0577, 0.6949, 0.4674], ["N", "4e", 0.0569, 0.5772, 0.1175], ["S", "4e", 0.3749, 0.2269, 0.1887]], "relaxed_in": "r²SCAN+rVV10", "before_relaxation": {"source": "a measured one from the Crystallography Open Database", "space_group": "P2_1/c", "cell": {"a": 6.3, "b": 9.491, "c": 13.37, "beta": 113.3}, "sites": [["C", "4e", 0.1061, 0.173, 0.1317], ["C", "4e", 0.1613, 0.0684, 0.3771], ["C", "4e", 0.1663, 0.5037, 0.777], ["C", "4e", 0.1981, 0.5206, 0.3974], ["C", "4e", 0.2723, 0.6317, 0.4843], ["H", "4e", 0.047, 0.734, 0.003], ["H", "4e", 0.104, 0.603, 0.77], ["H", "4e", 0.153, 0, 0.625], ["H", "4e", 0.157, 0.634, 0.176], ["H", "4e", 0.181, 0.074, 0.924], ["H", "4e", 0.234, 0.167, 0.382], ["H", "4e", 0.247, 0.014, 0.437], ["H", "4e", 0.297, 0.52, 0.362], ["H", "4e", 0.322, 0.599, 0.549], ["H", "4e", 0.323, 0.51, 0.783], ["H", "4e", 0.393, 0.705, 0.473], ["N", "4e", 0.0296, 0.0704, 0.1775], ["N", "4e", 0.0602, 0.7077, 0.4635], ["N", "4e", 0.067, 0.5858, 0.1208], ["S", "4e", 0.3702, 0.2481, 0.1849]]}}, "values": {"formation_energy_eV_per_atom": -0.145, "energy_above_hull_meV_per_atom": 135, "cohesive_energy_eV_per_atom": 4.23, "band_gap_eV": 4.11, "gap_is_direct": false, "least_direct_gap_eV": 4.15, "density_g_per_cm3": 1.4, "volume_Å3_per_atom": 8.58, "magnetic_order": "none", "covalent_groups_of_non_metals_per_formula_unit": {"C5H11N3S": 1}, "dimensions_of_bonding": 0, "is_polar": false, "nearest_neighbours_Å": {"H–N": 1.02, "C–H": 1.09, "C–N": 1.34, "C–S": 1.69}, "neighbours": {"C1": "2 N at 1.34 and 1.35 Å (109° apart) and 1 S at 1.69 Å", "C2, C3, C4 and C5": "2 H at 1.09 to 1.10 Å (107 to 109° apart), 1 N at 1.45 to 1.46 Å and 1 C at 1.53 Å (N–C–C 102 to 115°)", "H1": "1 N at 1.04 Å, facing 1 N at 1.79 Å (N–H···N 171°)", "H2, H5, H6, H7, H8, H9, H10 and H11": "1 C at 1.09 to 1.10 Å", "H3": "1 N at 1.02 Å, facing 1 S at 2.65 Å (N–H···S 165°)", "H4": "1 N at 1.02 Å, facing 1 S at 2.90 Å (N–H···S 137°)", "N1": "3 C (1 at 1.35, 1 at 1.45 and 1 at 1.46 Å)", "N2": "1 H at 1.04 Å and 2 C at 1.34 and 1.46 Å (C–N–C 112°)", "N3": "2 H at 1.02 Å (105° apart) and 1 C at 1.46 Å", "S": "1 C at 1.69 Å"}, "lowest_mixture_of_other_formulas": [{"formula": "(NH4)2S", "space_group": "Fm-3m", "share_of_atoms": 0.55, "formation_energy_eV_per_atom": -0.377, "structure_is_from": "OQMD"}, {"formula": "C", "share_of_atoms": 0.25}, {"formula": "NH3", "space_group": "P2_13", "share_of_atoms": 0.2, "formation_energy_eV_per_atom": -0.365, "structure_is_from": "the Materials Project"}], "energy_above_that_mixture_meV_per_atom": 135}, "measured": ["The calculation began from the structure of COD 4332493 (Cotton et al., Inorganic Chemistry, 2006, doi:10.1021/ic060449e).", "Measured: volume 9.18 Å³/atom (213 K, diffraction).", "Measured: volume 9.62 Å³/atom (220 K, diffraction)."], "notes_on_the_results": {"notes": ["DFT reaches this structure both by itself and after a learned potential has taken the relaxation's first steps. No distortion of lower symmetry was looked for, except any that an order of spins or orbitals brings, so the crystal may be unstable against one.", "Its volume ends 6% smaller and its cell's b ends 6% shorter than in the measured structure from which it began. The calculation leaves out thermal and zero-point expansion.", "The strongest bonds, judged by their lengths, form separate C₅H₁₁N₃S groups, and the shortest contact between those is H–N at 1.79 Å. Between atoms other than H it is N–N at 2.83 Å.", "No moments survive from a start with parallel spins.", "The band gap is indirect, from a point near k = (0.28, 0, −0.57) to Γ. The least direct gap lies at a point near k = (0.08, 0, −0.41). Here k is in the reciprocal axes of the conventional cell."]}, "run_times": {"relaxation_and_ground_state": ["The learned potential PET-MAD, first guess at the structure, which DFT may not use (80 atoms): 44 s on 4 vCPUs (AMD EPYC).", "r²SCAN+rVV10 single point, 2 runs (80 atoms, 16 k-points, spin-polarised): 27 to 28 s each on 16 vCPUs (Intel Xeon).", "r²SCAN+rVV10 relaxation, 5 runs (80 atoms): from 6 s (18 k-points, 2 steps) to 70 s (16 k-points, 18 steps) on 16 vCPUs, summing to 2.8 min.", "r²SCAN+rVV10 single point with band energies, 3 runs (80 atoms, 18 k-points): from 8 s (bands at 25 k-points) to 23 s (bands at 20 k-points) on 16 vCPUs, summing to 47 s.", "Together these used 75 vCPU-minutes."]}}